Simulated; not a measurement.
{"step": "SiCl2F2* → SiCl2F* + F*", "face": "NiSi₂(111)", "about": "Part of a network of reactions for the thermal atomic layer deposition of NiSi2 on itself. The slab was cut from the crystal at rev-vdW-DF2's lattice (a = 5.437 Å), and is 10.9 Å thick, with its lowest 50% of atoms held and Si outermost. In rev-vdW-DF2 it had the lowest surface energy of 18 endings of 9 low-index faces that aren't polar, each in its smallest cell, at chemical potentials midway between those of the film's equilibria with its two neighbouring solids. In rev-vdW-DF2's tests of this slab with Cl, CO and an adatom, a finer k-mesh than the energies' moved an energy of adsorption by up to 0.02 eV (2.5%), a wider cell (where the site was the same) by 0.009 eV (1.1%), and more held layers by 0.01 eV (1.2%), where the percentages are of those energies' mean size.", "method": "Plane-wave PAW DFT in our DFT code. rev-vdW-DF2 made the structures and vibrations, from starts that learned potentials proposed, and r²SCAN+rVV10, optB88-vdW and RPBE are single points on those structures. optB88-vdW is close kin to rev-vdW-DF2, so their agreement shows little, and RPBE has no dispersion, so it binds large fragments too weakly. A star marks what is adsorbed. Each fragment is alone in its cell on a clean face, where a film that grows is crowded and rough. Energies are electronic, with no zero-point energy unless they say so. The slab is Ni36Si72, with its lowest 54 atoms held, in a cell of 1.15 nm² by 30 Å, with a dipole correction. Its k-mesh is 2×2 shifted for structures and 3×3 shifted for energies, which are extrapolated from a Gaussian smearing of 0.2 eV. Each energy had a search for lower electronic states. rev-vdW-DF2's also tested for a magnet, and the other methods have spin only where it found one. Wavenumbers are with the slab held still, so by the reduced mass the stretch of a bond to one of its atoms is too low, by up to about half where that atom is much the lighter. Reactants and products are each at their lowest found, and apart, from runs that aren't among those timed here. For a metal complex that any cycle doses, a whole silane, H2, O2, O3 and N2O, that is only among the forms in which it lands from the gas. Free molecules and solids were relaxed in rev-vdW-DF2 too, in cells and meshes of their own, and each method has one cutoff for them and the slab. Atoms count as bonded within 1.22 times the sum of their covalent radii plus 0.1 Å, and hollows of different stacking aren't told apart.", "search": "The learned potential PET-MAD began 18 scans and 40 guesses with the bonds half made, and refined the lowest. Another learned potential climbed from 32 copies of the lowest tops. DFT tried 1 of the lowest paths, and a lower one may exist. Moves between sites and conformers are taken to be faster than the step. One calculator jumped between all these structures, which is the likely cause of any warning on its trajectory's energy.", "known_errors": ["Against 15 barriers of small molecules on Ru, Rh, Ir and NiAl, derived from measurements (three are those of functionals that match molecular beams, one of them RPBE), the mean absolute error was 0.41 eV (46% of the mean size) in rev-vdW-DF2, 0.50 (55%) in r²SCAN+rVV10, 0.35 (39%) in optB88-vdW and 0.16 (18%) in RPBE. On average rev-vdW-DF2 put the 7 from the gas 0.56 eV (77%) too low, the 5 splittings on the surface 0.29 eV (31%) too low and the 3 recombinations 0.28 eV (22%) too high. In rev-vdW-DF2, 29 differences between them of over 0.2 eV (0.87 on average) were 58% off, and 86% had the right sign. So rev-vdW-DF2 missed our pass mark (0.2 eV and 25%, with differences under 50% off and 85% right in sign). RPBE met it. Trends between faces are barely tested. No measured case had a halogen, a precursor or a large ligand, or was on Mo or a silicide.", "A random 162 steps were searched again on PET-MAD alone, about three times as hard and from another seed. In rev-vdW-DF2 its top was over 0.1 eV lower (about 14% of a typical barrier) in 24, and that much higher in 11. Only 10 of the lower ones were converged saddles that lead to the products, and those were at most 0.5 eV lower.", "As a test of the program alone, VASP made r²SCAN+rVV10 single points on the same structures for 1099 steps of smaller fragments without spin. Its barriers differed from our DFT code's by a mean 0.004 eV (0.6% of their mean size), and by at most 0.03."], "outcome": "The top is a saddle that was converged on DFT's forces, with a negative curvature along its mode. DFT relaxations from its two sides gave the structures before and after it. Those could stop at 0.05 eV/Å, so either may be a shelf and no true minimum. It's the highest point of a path of several stages, not all of which DFT followed.", "top_above_the_reactants_eV": {"rev-vdW-DF2": 0.92, "r²SCAN+rVV10": 1.07, "optB88-vdW": 0.9, "RPBE": 1.2, "range": "0.30 eV, 29% of their mean size (0.17 eV without RPBE)"}, "top_above_the_free_molecule_eV": {"rev-vdW-DF2": 0.6, "r²SCAN+rVV10": 0.72, "optB88-vdW": 0.48, "RPBE": 1.38, "range": "0.90 eV, 113% of their mean size (0.24 eV without RPBE)", "signs": "agree"}, "reaction_energy_eV": {"rev-vdW-DF2": -0.72, "r²SCAN+rVV10": -0.8, "optB88-vdW": -0.73, "RPBE": -0.56, "range": "0.24 eV, 34% of their mean size (0.08 eV without RPBE)", "signs": "agree"}, "rates": {"about": "By transition-state theory, at kT/h over the highest in free energy of the top and the two sides, with no tunnelling, diffusion or count of equivalent paths. Where two fragments meet, a constant is per site, and is to be multiplied by both coverages. The adsorbate's atoms vibrate harmonically on a rigid slab, with imaginary modes and those under 50 cm⁻¹ raised to that, which understates the entropy of what is loosely bound.", "°C": [200, 300, 400], "forward": {"rev-vdW-DF2_zero_point_change_to_the_top_eV": -0.05, "rev-vdW-DF2_prefactor_over_the_top_at_300_°C_per_s": "5.1e+11", "log10_rate_constant_per_s": {"rev-vdW-DF2": [2.3, 4.0, 5.2], "r²SCAN+rVV10": [0.7, 2.7, 4.1], "optB88-vdW": [2.6, 4.2, 5.4], "RPBE": [-0.7, 1.5, 3.1], "range": [3.3, 2.7, 2.3], "range_without_RPBE": [1.9, 1.5, 1.3]}}, "backward": {"rev-vdW-DF2_zero_point_change_to_the_top_eV": -0.02, "rev-vdW-DF2_prefactor_over_the_top_at_300_°C_per_s": "1.5e+12", "log10_rate_constant_per_s": {"rev-vdW-DF2": [-5.1, -2.1, 0.0], "r²SCAN+rVV10": [-7.6, -4.1, -1.7], "optB88-vdW": [-5.0, -2.0, 0.2], "RPBE": [-6.4, -3.1, -0.9], "range": [2.6, 2.1, 1.9], "range_without_RPBE": [2.6, 2.1, 1.9]}}, "from_the_gas": {"about": "Of an ideal gas that is trapped at every collision, and then either leaves or takes this step, on 15 sites a nm².", "collisions_per_site_and_s_at_10_Pa": [6900.0, 6300.0, 5800.0], "log10_chance_per_collision": {"rev-vdW-DF2": [-10.9, -9.6, -8.7], "r²SCAN+rVV10": [-12.2, -10.7, -9.6], "optB88-vdW": [-9.6, -8.5, -7.8], "RPBE": [-19.2, -16.5, -14.5], "range": [9.6, 8.0, 6.7], "range_without_RPBE": [2.6, 2.2, 1.8]}}}, "in_rev-vdW-DF2": {"apart": {"SiCl2F2*": "no bond to the slab", "F*": "F to 1 Si", "SiCl2F*": "Si to 1 Si"}, "along_the_path": {"before": {"eV_against_the_top_on_the_structures_mesh": -0.1, "parting_Si2–F3_Å": 1.67, "bonded": "Si to 1 Si"}, "top": {"eV_against_the_top_on_the_structures_mesh": 0.0, "parting_Si2–F3_Å": 1.79, "bonded": "Si to 1 Si"}, "after": {"eV_against_the_top_on_the_structures_mesh": -1.58, "parting_Si2–F3_Å": 4.13, "bonded": "Si to 1 Si; F to 1 Si"}}, "at_the_top": {"bonds_to_the_slab_Å": {"Si2–Si(s)": [2.42]}, "own_bonds_Å": {"F1–Si2": 1.66, "Si2–F3": 1.79, "Si2–Cl4": 2.1, "Si2–Cl5": 2.09}, "bader_charge_e": -0.55, "bader_charges_e": {"F1": -0.86, "Si2": 2.61, "F3": -0.86, "Cl4": -0.72, "Cl5": -0.72}, "work_function_eV": {"clean": 4.74, "with_it": 5.91}, "largest_move_of_a_slab_atom_Å": 0.13, "wavenumbers_cm-1": "55i 8 29 65 76 131 140 262 264 290 303 366 455 536 706", "structure_Å": "F1 0.00 0.00 2.68; Si2 0.95 -1.33 2.36; F3 2.00 -2.68 1.82; Cl4 2.63 -0.51 3.32; Cl5 -0.30 -2.68 3.34; Si(s) 0.52 -0.94 0.02"}}, "notes": ["SiCl2F2* is taken as it lands from the gas, with no full bond from its Si to the slab. A form with one may be much lower, and may be the one in which it lands on another face.", "In RPBE the reactant lies above the free molecule at this structure, so that method's rates here mean little."], "run_times": ["a search for a fragment's poses with the learned potential PET-MAD (113 atoms): 789 s on 16 vCPUs (AMD EPYC).", "a search for a step's saddles with the learned potential PET-MAD (113 atoms): 2,332 s on 16 vCPUs (AMD EPYC).", "rev-vdW-DF2 search for a saddle and its ends in our DFT code, with the learned potential PET-MAD choosing the steps, 2 runs (113 atoms): 859 to 1,012 s each on 16 vCPUs (AMD EPYC, Intel Xeon).", "rev-vdW-DF2 relaxation of a slab in our DFT code (108 atoms): 33 s on 16 vCPUs (AMD EPYC).", "rev-vdW-DF2 single point on a slab in our DFT code, with a search for lower electronic states, 3 runs (108 to 113 atoms): 26 to 680 s each on 16 vCPUs (AMD EPYC, Intel Xeon).", "r²SCAN+rVV10 single point on a slab in our DFT code, with a search for lower electronic states, 2 runs (108 to 113 atoms): 154 to 486 s each on 16 vCPUs (AMD EPYC, Intel Xeon).", "optB88-vdW single point on a slab in our DFT code, with a search for lower electronic states, 2 runs (108 to 113 atoms): 47 to 176 s each on 16 vCPUs (AMD EPYC, Intel Xeon).", "RPBE single point on a slab in our DFT code, with a search for lower electronic states, 2 runs (108 to 113 atoms): 34 to 71 s each on 16 vCPUs (AMD EPYC, Intel Xeon).", "searches for saddles and their ends with a learned potential, and not DFT (113 atoms): 31 s on one shared H100.", "rev-vdW-DF2 force constants of an adsorbate by finite differences in our DFT code (113 atoms): 710 s on 16 vCPUs (Intel Xeon)."]}